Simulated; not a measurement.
{"formula": "C2H12Br4HgN2O", "space_group": "P2_1/m", "property": "spin–orbit splittings at the band edges", "method": {"name": "r²SCAN with spin–orbit coupling", "program": "dft", "known_error": "In our tests on 11 semiconductors with no atom heavier than tellurium, r²SCAN's split-off energies were typically 5% under the measured ones (in Carrier and Wei, arXiv:cond-mat/0403409), while its gaps are usually too narrow, and its spin splittings have had only one test against measurement (Sakano et al., arXiv:1205.3005)."}, "notes": ["The bands, and so the gap, were made self-consistent with spin–orbit coupling, with no atom moved.", "The crystal has an inversion, which with time reversal keeps every level twofold, so no band's spins are split.", "The remaining notes are on the crystal's structure and ground state.", "In a crystal of molecules, the gap in r²SCAN+rVV10 was typically 35 to 45% narrower than by G₀W₀ in our tests."], "values": {"r²SCAN_gap_without_the_coupling_eV": 2.83, "r²SCAN_gap_with_the_coupling_eV": 2.76, "valence_top_at": "Γ", "conduction_bottom_at": "Γ", "valence_spin_splitting_meV": 0, "valence_spin_splitting_coefficient_α_eV_Å": 0, "conduction_spin_splitting_meV": 0, "conduction_spin_splitting_coefficient_α_eV_Å": 0}, "structure": {"cell": {"a": 6.452, "b": 11.004, "c": 8.254, "beta": 105.39}, "sites": [["N", "4f", 0.1923, 0.0431, 0.2056], ["H", "4f", 0.0611, 0.6816, 0.6105], ["H", "4f", 0.1313, 0.1252, 0.2302], ["H", "4f", 0.1496, 0.5231, 0.2791], ["H", "4f", 0.1674, 0.0834, 0.954], ["H", "4f", 0.2069, 0.5726, 0.0079], ["H", "4f", 0.3581, 0.0488, 0.244], ["Hg", "2e", 0.411, 0.25, 0.7335], ["C", "4f", 0.1203, 0.0098, 0.0248], ["O", "2e", 1.0049, 0.25, 0.3482], ["Br", "2e", 0.4967, 0.25, 0.0691], ["Br", "2e", 0.8237, 0.25, 0.6983], ["Br", "4f", 0.2844, 0.0305, 0.6343]], "relaxed_in": "r²SCAN+rVV10", "starting_structure": "a measured one from the Crystallography Open Database"}, "ground_state": {"method": "r²SCAN+rVV10", "program": "dft", "energy_above_hull_meV_per_atom": 71, "magnetic_order": "none"}, "notes_on_the_results": {"notes": ["Without the coupling, neither edge is a threefold level that lies clear of the other bands, so no split-off energy is given."]}, "run_times": {"this_property": ["r²SCAN single point, 2 runs (44 atoms): 11 s (72 k-points) and 13 s (20 k-points) on 16 vCPUs (AMD EPYC).", "r²SCAN single point with band energies, 2 runs (44 atoms, 20 k-points): 9 s (bands at 21 k-points) and 18 s (bands at 75 k-points) on 16 vCPUs (AMD EPYC).", "r²SCAN+SOC single point with band energies (44 atoms, 20 k-points, with a search for the band edges over many further k-points): 18 s on 16 vCPUs (AMD EPYC).", "Together these used 18 vCPU-minutes."]}}